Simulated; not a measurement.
{"series": "Ions by the loss of X from Si(OSiH3)X2, in the gas", "what_changes": "the ligand X", "about": "These values are gathered from the members' own records, and the series may have further members that aren't given here. A pair of members is compared in the methods that have both. The methods disagree on it if two put it in opposite orders, each by more than any stated margin, and it's otherwise too close to tell if one is within that margin. Signs are counted likewise. A percentage is null where the mean size is within the margin. Agreement between methods doesn't show that they're right.", "quantities": [{"quantity": "the threshold at 0 K of dissociative attachment, with the electron on what is lost, in eV", "methods_and_checks": ["A threshold is the least energy that an electron has to bring for the parts at rest, with no barrier or resonance calculated, and a negative one means that the step gives out energy. Single points in PySCF, in a triple-zeta basis with diffuse functions (quadruple zeta for CCSD(T)), on ωB97X-D3(BJ) structures, with a shared spin–orbit shift and, unless the value is vertical, zero-point energy. A member may never have been made. Each ion has the lowest form that any start reached. Other isomers weren't searched for, and may lie lower. Thresholds of attachment aren't checked against measurements."], "members": [{"member": "e⁻ + SiH2(OSiH3) → SiH(OSiH3) + H⁻ (X = H)", "ωB97M-V": 1.52, "PBE0-D3(BJ)": 1.93, "r²SCAN-D4": 2.01, "B2GP-PLYP-D3(BJ)": 1.93, "CCSD(T)": 1.69}, {"member": "e⁻ + SiMe2(OSiH3) → SiMe(OSiH3) + CH3⁻ (X = Me)", "ωB97M-V": 2.13, "PBE0-D3(BJ)": 2.53, "r²SCAN-D4": 2.56, "B2GP-PLYP-D3(BJ)": 2.35, "CCSD(T)": 2.22}, {"member": "e⁻ + SiF2(OSiH3) → SiF(OSiH3) + F⁻ (X = F)", "ωB97M-V": 1.01, "PBE0-D3(BJ)": 1.35, "r²SCAN-D4": 1.55, "B2GP-PLYP-D3(BJ)": 1.22, "CCSD(T)": 1.22}, {"member": "e⁻ + SiCl2(OSiH3) → SiCl(OSiH3) + Cl⁻ (X = Cl)", "ωB97M-V": -0.96, "PBE0-D3(BJ)": -0.59, "r²SCAN-D4": -0.48, "B2GP-PLYP-D3(BJ)": -0.74, "CCSD(T)": -0.81}], "agreement": {"margin": 0.05, "all methods": {"on_each_member's_sign": {"agree": 4, "disagree": 0}, "on_each_pair's_order": {"agree": 6, "disagree": 0}}, "PBE0-D3(BJ) against ωB97M-V": {"on_each_member's_sign": {"agree": 4, "disagree": 0}, "on_each_pair's_order": {"agree": 6, "disagree": 0}, "mean_difference": 0.38, "mean_absolute_difference_as_percent_of_the_mean_size": 27.0, "mean_absolute_difference_in_changes_between_members_as_percent_of_their_mean_size": 2.5}, "r²SCAN-D4 against ωB97M-V": {"on_each_member's_sign": {"agree": 4, "disagree": 0}, "on_each_pair's_order": {"agree": 6, "disagree": 0}, "mean_difference": 0.485, "mean_absolute_difference_as_percent_of_the_mean_size": 34.5, "mean_absolute_difference_in_changes_between_members_as_percent_of_their_mean_size": 3.5}, "B2GP-PLYP-D3(BJ) against ωB97M-V": {"on_each_member's_sign": {"agree": 4, "disagree": 0}, "on_each_pair's_order": {"agree": 6, "disagree": 0}, "mean_difference": 0.265, "mean_absolute_difference_as_percent_of_the_mean_size": 18.9, "mean_absolute_difference_in_changes_between_members_as_percent_of_their_mean_size": 6.1}, "CCSD(T) against ωB97M-V": {"on_each_member's_sign": {"agree": 4, "disagree": 0}, "on_each_pair's_order": {"agree": 6, "disagree": 0}, "mean_difference": 0.155, "mean_absolute_difference_as_percent_of_the_mean_size": 11.0, "mean_absolute_difference_in_changes_between_members_as_percent_of_their_mean_size": 3.9}}}, {"quantity": "the threshold at 0 K of dissociative ionisation, in eV", "methods_and_checks": ["A threshold is the least energy that an electron has to bring for the parts at rest, with no barrier or resonance calculated, and a negative one means that the step gives out energy. Single points in PySCF, in a triple-zeta basis with diffuse functions (quadruple zeta for CCSD(T)), on ωB97X-D3(BJ) structures, with a shared spin–orbit shift and, unless the value is vertical, zero-point energy. A member may never have been made. Each ion has the lowest form that any start reached. Other isomers weren't searched for, and may lie lower. The check that follows covers only the members that are marked as within it. On 16 measured thresholds of dissociative ionisation (of halomethanes, three hydrides and three carbonyls), ωB97M-V is off by a mean of 0.25 eV (2.1%), which passes the limit of 3% that was set beforehand, as do its trends."], "members": [{"member": "e⁻ + SiH2(OSiH3) → SiH(OSiH3)⁺ + H + 2 e⁻ (X = H)", "ωB97M-V": 10.67, "PBE0-D3(BJ)": 10.75, "r²SCAN-D4": 10.82, "B2GP-PLYP-D3(BJ)": 10.67, "CCSD(T)": 10.83}, {"member": "e⁻ + SiMe2(OSiH3) → SiMe(OSiH3)⁺ + CH3 + 2 e⁻ (X = Me)", "ωB97M-V": 10.11, "PBE0-D3(BJ)": 10.2, "r²SCAN-D4": 10.09, "B2GP-PLYP-D3(BJ)": 10.09, "CCSD(T)": 10.24}, {"member": "e⁻ + SiF2(OSiH3) → SiF(OSiH3)⁺ + F + 2 e⁻ (X = F)", "ωB97M-V": 13.89, "PBE0-D3(BJ)": 13.92, "r²SCAN-D4": 14.05, "B2GP-PLYP-D3(BJ)": 13.95, "CCSD(T)": 14.08}, {"member": "e⁻ + SiCl2(OSiH3) → SiCl(OSiH3)⁺ + Cl + 2 e⁻ (X = Cl)", "ωB97M-V": 11.76, "PBE0-D3(BJ)": 11.87, "r²SCAN-D4": 11.91, "B2GP-PLYP-D3(BJ)": 11.74, "CCSD(T)": 11.83}], "agreement": {"margin": 0.05, "all methods": {"on_each_member's_sign": {"agree": 4, "disagree": 0}, "on_each_pair's_order": {"agree": 6, "disagree": 0}}, "PBE0-D3(BJ) against ωB97M-V": {"on_each_member's_sign": {"agree": 4, "disagree": 0}, "on_each_pair's_order": {"agree": 6, "disagree": 0}, "mean_difference": 0.0775, "mean_absolute_difference_as_percent_of_the_mean_size": 0.7, "mean_absolute_difference_in_changes_between_members_as_percent_of_their_mean_size": 2.0}, "r²SCAN-D4 against ωB97M-V": {"on_each_member's_sign": {"agree": 4, "disagree": 0}, "on_each_pair's_order": {"agree": 6, "disagree": 0}, "mean_difference": 0.11, "mean_absolute_difference_as_percent_of_the_mean_size": 1.0, "mean_absolute_difference_in_changes_between_members_as_percent_of_their_mean_size": 4.3}, "B2GP-PLYP-D3(BJ) against ωB97M-V": {"on_each_member's_sign": {"agree": 4, "disagree": 0}, "on_each_pair's_order": {"agree": 6, "disagree": 0}, "mean_difference": 0.005, "mean_absolute_difference_as_percent_of_the_mean_size": 0.2, "mean_absolute_difference_in_changes_between_members_as_percent_of_their_mean_size": 2.1}, "CCSD(T) against ωB97M-V": {"on_each_member's_sign": {"agree": 4, "disagree": 0}, "on_each_pair's_order": {"agree": 6, "disagree": 0}, "mean_difference": 0.138, "mean_absolute_difference_as_percent_of_the_mean_size": 1.2, "mean_absolute_difference_in_changes_between_members_as_percent_of_their_mean_size": 3.1}}}, {"quantity": "the threshold at 0 K of dissociative attachment, with the electron on what remains, in eV", "methods_and_checks": ["A threshold is the least energy that an electron has to bring for the parts at rest, with no barrier or resonance calculated, and a negative one means that the step gives out energy. Single points in PySCF, in a triple-zeta basis with diffuse functions (quadruple zeta for CCSD(T)), on ωB97X-D3(BJ) structures, with a shared spin–orbit shift and, unless the value is vertical, zero-point energy. A member may never have been made. Each ion has the lowest form that any start reached. Other isomers weren't searched for, and may lie lower. Thresholds of attachment aren't checked against measurements."], "members": [{"member": "e⁻ + SiH2(OSiH3) → SiH(OSiH3)⁻ + H (X = H)", "ωB97M-V": 1.69, "PBE0-D3(BJ)": 1.67, "r²SCAN-D4": 1.74, "B2GP-PLYP-D3(BJ)": 1.81, "CCSD(T)": 1.74}, {"member": "e⁻ + SiMe2(OSiH3) → SiMe(OSiH3)⁻ + CH3 (X = Me)", "ωB97M-V": 1.92, "PBE0-D3(BJ)": 1.96, "r²SCAN-D4": 1.83, "B2GP-PLYP-D3(BJ)": 1.97, "CCSD(T)": 1.9}, {"member": "e⁻ + SiF2(OSiH3) → SiF(OSiH3)⁻ + F (X = F)", "ωB97M-V": 4.2, "PBE0-D3(BJ)": 4.19, "r²SCAN-D4": 4.38, "B2GP-PLYP-D3(BJ)": 4.38, "CCSD(T)": 4.35}, {"member": "e⁻ + SiCl2(OSiH3) → SiCl(OSiH3)⁻ + Cl (X = Cl)", "ωB97M-V": 2.04, "PBE0-D3(BJ)": 2.13, "r²SCAN-D4": 2.22, "B2GP-PLYP-D3(BJ)": 2.13, "CCSD(T)": 2.05}], "agreement": {"margin": 0.05, "all methods": {"on_each_member's_sign": {"agree": 4, "disagree": 0}, "on_each_pair's_order": {"agree": 6, "disagree": 0}}, "PBE0-D3(BJ) against ωB97M-V": {"on_each_member's_sign": {"agree": 4, "disagree": 0}, "on_each_pair's_order": {"agree": 6, "disagree": 0}, "mean_difference": 0.025, "mean_absolute_difference_as_percent_of_the_mean_size": 1.6, "mean_absolute_difference_in_changes_between_members_as_percent_of_their_mean_size": 5.0}, "r²SCAN-D4 against ωB97M-V": {"on_each_member's_sign": {"agree": 4, "disagree": 0}, "on_each_pair's_order": {"agree": 6, "disagree": 0}, "mean_difference": 0.08, "mean_absolute_difference_as_percent_of_the_mean_size": 5.1, "mean_absolute_difference_in_changes_between_members_as_percent_of_their_mean_size": 12.3}, "B2GP-PLYP-D3(BJ) against ωB97M-V": {"on_each_member's_sign": {"agree": 4, "disagree": 0}, "on_each_pair's_order": {"agree": 6, "disagree": 0}, "mean_difference": 0.11, "mean_absolute_difference_as_percent_of_the_mean_size": 4.5, "mean_absolute_difference_in_changes_between_members_as_percent_of_their_mean_size": 5.5}, "CCSD(T) against ωB97M-V": {"on_each_member's_sign": {"agree": 4, "disagree": 0}, "on_each_pair's_order": {"agree": 6, "disagree": 0}, "mean_difference": 0.0475, "mean_absolute_difference_as_percent_of_the_mean_size": 2.3, "mean_absolute_difference_in_changes_between_members_as_percent_of_their_mean_size": 7.2}}}]}